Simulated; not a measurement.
{"formula": "Rb2NbSe2S", "space_group": "C2/m", "property": "spin–orbit splittings at the band edges", "method": {"name": "r²SCAN with spin–orbit coupling", "program": "dft", "known_error": "In our tests on 11 semiconductors with no atom heavier than tellurium, r²SCAN's split-off energies were typically 5% under the measured ones (in Carrier and Wei, arXiv:cond-mat/0403409), while its gaps are usually too narrow, and its spin splittings have had only one test against measurement (Sakano et al., arXiv:1205.3005)."}, "notes": ["The bands, and so the gap, were made self-consistent with spin–orbit coupling, with no atom moved.", "The crystal has an inversion, which with time reversal keeps every level twofold, so no band's spins are split.", "Coordinates of k are in the reciprocal axes of the conventional cell."], "caution": "The crystal's structure or ground state is in some doubt; see the notes after the results.", "values": {"r²SCAN_gap_without_the_coupling_eV": 1.11, "r²SCAN_gap_with_the_coupling_eV": 1.11, "valence_top_at": "zone-boundary point k = (0.5, 0.5, −0.5)", "conduction_bottom_at": "Γ", "valence_spin_splitting_meV": 0, "valence_spin_splitting_coefficient_α_eV_Å": 0, "conduction_spin_splitting_meV": 0, "conduction_spin_splitting_coefficient_α_eV_Å": 0}, "structure": {"cell": {"a": 14.048, "b": 7.182, "c": 10.07, "beta": 126.86}, "sites": [["Rb", "4i", 0.0831, 0, 0.3522], ["Rb", "4i", 0.2908, 0, 0.1807], ["Nb", "4i", 0.3921, 0, 0.8324], ["Se", "4i", 0.1976, 0, 0.771], ["Se", "4i", 0.3946, 0, 0.5957], ["S", "4g", 0, 0.2384, 0]], "relaxed_in": "r²SCAN+rVV10", "starting_structure": "a calculated one from the Open Quantum Materials Database"}, "ground_state": {"method": "r²SCAN+rVV10", "program": "dft", "energy_above_hull_meV_per_atom": 34, "magnetic_order": "none"}, "notes_on_the_results": {"notes": ["Without the coupling, neither edge is a threefold level that lies clear of the other bands, so no split-off energy is given.", "The remaining notes are on the crystal's structure and ground state.", "At its size, the gap in r²SCAN+rVV10 is typically 20 to 40% too narrow, by our tests, and can be under half the real one."]}, "run_times": {"this_property": ["r²SCAN single point, 2 runs (12 atoms): 15 s (30 k-points) and 35 s (108 k-points) on 4 vCPUs (Intel Xeon).", "r²SCAN single point with band energies (12 atoms, 30 k-points, bands at 73 k-points): 7 s on 16 vCPUs (AMD EPYC).", "r²SCAN single point with band energies (12 atoms, 30 k-points, bands at 29 k-points): 26 s on 4 vCPUs (Intel Xeon).", "r²SCAN+SOC single point with band energies (12 atoms, 30 k-points, with a search for the band edges over many further k-points): 11 s on 16 vCPUs (AMD EPYC).", "Together these used 9.9 vCPU-minutes."]}}